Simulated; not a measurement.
{"formula": "Mg3Ir4Al7", "space_group": "C2/m", "property": "relaxed structure and formation energy", "method": {"name": "r²SCAN", "program": "our DFT code", "known_error": "On alloys and other crystals with few anions or none in our tests, it missed measured formation enthalpies by 0.05 eV per atom and volumes by 1.5% on average. Its competing phases and elements may have used any of our builds. Put on one zero, their energies agreed within 0.13 meV per atom in nine of ten, but about one magnetic run in fifty ended in another state."}, "notes": ["A learned potential took the relaxation's first steps, and DFT finished it. No distortion of lower symmetry was looked for, except any that an order of spins or orbitals brings, so the crystal may be unstable against one.", "The values with spin–orbit coupling rest on a further run, with no atom moved. All the others leave it out. In our tests on six compounds, our DFT code and VASP differed by 0.01 eV per atom on average in the coupling's effect on the formation energy.", "The hull is built from a list of measured and predicted phases of these elements, in the same method. Most of those were relaxed by a learned potential and then loosely by DFT, which in a few left the potential's cell as it was.", "In our tests the cohesive energies of 22 transition metals missed by 0.4 eV per atom on average, and a compound carries its elements' errors in proportion.", "The states at the Fermi level are averaged over about 0.1 eV.", "A label such as Mg1 counts that element's sites, in the structure's order.", "The formation energy is relative to hcp Mg, fcc Ir and fcc Al.", "Our list of phases has no other structure of this formula, so none was compared."], "values": {"formation_energy_eV_per_atom": -0.661, "energy_above_hull_meV_per_atom": 75, "cohesive_energy_eV_per_atom": 4.86, "band_gap_eV": 0.0, "states_at_fermi_level_per_eV_per_atom": 0.31, "unenhanced_sommerfeld_coefficient_mJ_per_K2_per_mol_of_atoms": 0.74, "density_g_per_cm3": 7.4, "volume_Å3_per_atom": 16.52, "magnetic_order": "none", "formation_energy_with_spin_orbit_eV_per_atom": -0.65, "band_gap_with_spin_orbit_eV": 0.0, "states_at_fermi_level_with_spin_orbit_per_eV_per_atom": 0.31, "dimensions_of_bonding": 3, "is_polar": false, "nearest_neighbours_Å": {"Ir–Al": 2.43, "Mg–Ir": 2.58}, "neighbours": {"Mg1": "2 Ir at 2.68 Å (180° apart) and 10 Al (4 at 3.05, 4 at 3.15 and 2 at 3.22 Å)", "Mg2": "4 Ir (2 at 2.58 and 2 at 2.73 Å) and 7 Al at 2.83 to 2.99 Å", "Ir1": "7 Al at 2.51 to 2.88 Å, 3 Mg (1 at 2.68 and 2 at 2.73 Å) and 1 Ir at 3.08 Å", "Ir2": "6 Al at 2.43 to 2.64 Å, 2 Mg at 2.58 Å and 1 Ir at 3.08 Å", "Al1": "4 Ir (2 at 2.57 and 2 at 2.64 Å), 4 Mg at 2.99 Å and 2 Al at 3.13 Å", "Al2": "4 Ir (1 at 2.52, 2 at 2.60 and 1 at 2.74 Å), 5 Al (2 at 2.68, 2 at 2.86 and 1 at 3.13 Å) and 2 Mg at 2.86 and 3.22 Å", "Al3": "4 Ir (1 at 2.53, 1 at 2.55 and 2 at 2.88 Å), 3 Al (1 at 2.63 and 2 at 2.94 Å) and 5 Mg (1 at 2.83, 2 at 2.98 and 2 at 3.15 Å)", "Al4": "3 Ir (1 at 2.43 and 2 at 2.51 Å), 3 Al (1 at 2.63 and 2 at 2.68 Å) and 3 Mg (1 at 2.83 and 2 at 3.05 Å)"}, "shortest_distances_of_other_pairs_Å": {"Mg–Mg": 3.6}, "lowest_mixture_of_other_formulas": [{"formula": "Mg6Ir7Al16", "space_group": "Fm-3m", "share_of_atoms": 0.691, "formation_energy_eV_per_atom": -0.699, "structure_is_by_analogy": true}, {"formula": "IrAl", "space_group": "Pm-3m", "share_of_atoms": 0.167, "formation_energy_eV_per_atom": -1.037, "structure_is_from": "the Materials Project"}, {"formula": "Mg2IrAl", "space_group": "P6_3/mmc", "share_of_atoms": 0.143, "formation_energy_eV_per_atom": -0.562, "structure_is_from": "Alexandria"}], "energy_above_that_mixture_meV_per_atom": 75}, "structure": {"cell": {"a": 13.022, "b": 4.317, "c": 10.015, "beta": 124.74}, "sites": [["Mg", "2a", 0, 0, 0], ["Mg", "4i", 0.3357, 0, 0.2702], ["Ir", "4i", 0.0737, 0, 0.7984], ["Ir", "4i", 0.2465, 0, 0.6799], ["Al", "2c", 0, 0, 0.5], ["Al", "4i", 0.1823, 0, 0.3903], ["Al", "4i", 0.3117, 0, 0.971], ["Al", "4i", 0.4609, 0, 0.7595]], "relaxed_in": "r²SCAN", "before_relaxation": {"source": "a calculated one from the Alexandria database", "space_group": "C2/m", "cell": {"a": 13.138, "b": 4.367, "c": 10.075, "beta": 125.37}, "sites": [["Mg", "2a", 0, 0, 0], ["Mg", "4i", 0.337, 0, 0.2714], ["Ir", "4i", 0.0732, 0, 0.7991], ["Ir", "4i", 0.2452, 0, 0.6786], ["Al", "2c", 0, 0, 0.5], ["Al", "4i", 0.1841, 0, 0.3891], ["Al", "4i", 0.3122, 0, 0.9717], ["Al", "4i", 0.4599, 0, 0.7562]]}}, "notes_on_the_results": {"notes": ["No moments survive from a start with parallel spins."]}, "run_times": {"relaxation_and_ground_state": ["The learned potential PET-MAD, first guess at the structure, which DFT may not use (14 atoms): 14 s on 4 vCPUs (Intel Xeon).", "Our DFT code, r²SCAN single point (14 atoms, 48 k-points, spin-polarised): 17 s on 4 vCPUs (AMD EPYC).", "Our DFT code, r²SCAN single point, 3 runs (14 atoms): from 6 s (180 k-points, light settings) to 11 s (432 k-points) on 16 vCPUs (AMD EPYC), summing to 26 s.", "Our DFT code, r²SCAN relaxation, 2 runs (14 atoms): 12 s (180 k-points, 6 steps) and 23 s (432 k-points, 5 steps) on 16 vCPUs (AMD EPYC).", "Our DFT code, r²SCAN single point with band energies (14 atoms, 200 k-points, bands at 270 k-points): 12 s on 16 vCPUs (AMD EPYC).", "Our DFT code, r²SCAN single point with density of states (14 atoms, 108 k-points, 864-point k-mesh for the density of states): 12 s on 16 vCPUs (AMD EPYC).", "Our DFT code, r²SCAN+SOC single point with density of states (14 atoms, 108 k-points, 864-point k-mesh for the density of states): 38 s on 16 vCPUs (AMD EPYC).", "Together these used 35 vCPU-minutes."]}}